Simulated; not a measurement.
{"formula": "Ni6SiAs", "space_group": "P4/mmm", "property": "electric field gradients and quadrupole couplings", "method": {"name": "r²SCAN", "program": "our DFT code", "known_error": "In our tests on 74 crystals, 83 quadrupole couplings of various elements lay typically 10% from the measured ones, and within 25% four times in five, though small ones can be far off."}, "notes": ["The gradients are for atoms at rest. Vzz is the tensor's principal value of largest size. A coupling is the size of eQVzz/h, for the isotope's tabulated quadrupole moment Q (Stone, IAEA, INDC(NDS)-0833, 2021). A site's number counts its element's sites in the structure's order."], "caution": "Some of these results are doubtful; see the notes after them.", "structure": {"cell": {"a": 3.504, "c": 7.03}, "sites": [["Ni", "1a", 0, 0, 0], ["Ni", "1b", 0, 0, 0.5], ["Ni", "4i", 0, 0.5, 0.2427], ["Si", "1c", 0.5, 0.5, 0], ["As", "1d", 0.5, 0.5, 0.5]], "relaxed_in": "r²SCAN", "starting_structure": "a calculated one, made by putting other elements into a structure from the Materials Project or the Crystallography Open Database and relaxing it with the learned potential PET-OMat"}, "values": {"sites": {"Ni1": {"Vzz_1e21_V_per_m2": -5.51, "asymmetry": 0.0, "isotope": "61Ni", "quadrupole_coupling_size_MHz": 21.6, "highest_NQR_line_MHz": 10.8}, "Ni2": {"Vzz_1e21_V_per_m2": -6.33, "asymmetry": 0.0, "isotope": "61Ni", "quadrupole_coupling_size_MHz": 24.8, "highest_NQR_line_MHz": 12.4}, "Ni3": {"Vzz_1e21_V_per_m2": -5.95, "asymmetry": 0.02, "isotope": "61Ni", "quadrupole_coupling_size_MHz": 23.3, "highest_NQR_line_MHz": 11.7}, "Si": {"Vzz_1e21_V_per_m2": -0.56, "asymmetry": 0.0}, "As": {"Vzz_1e21_V_per_m2": 2.71, "asymmetry": 0.0, "Vzz_axis": "along c", "isotope": "75As", "quadrupole_coupling_size_MHz": 20.4, "highest_NQR_line_MHz": 10.2}}}, "ground_state": {"method": "r²SCAN", "program": "our DFT code", "energy_above_hull_meV_per_atom": 35, "magnetic_order": "none"}, "notes_on_the_results": {"notes": ["By Löwdin's projections, As's p orbital along the axis of Vzz holds 1.22 electrons, and the two across it 1.25 each on average. These counts move charge from anions to cations, so they compare only between sites with like neighbours, and to about 0.03 electron. In our tests an imbalance of under 0.2 electron followed the gradient poorly.", "The gradient at Ni1, Ni2 and Ni3 is less sure than the known error says. In our repeats of gradients over 0.3 × 10²¹ V/m² that passed our other checks, our DFT code's and VASP's sizes differed by over a quarter at 17 of 48 sites of Ni and 12 of 44 of Ir, against 4% of all others.", "At Ni1, Ni2, Ni3 and Si, a coarser mesh of k-points may change the gradient by up to a quarter, or by 0.04 × 10²¹ V/m² where it is small."]}, "run_times": {"this_property": ["Our DFT code, r²SCAN single point with electric field gradients (8 atoms, 4,624 k-points): 20 s on 16 vCPUs (AMD EPYC).", "Our DFT code, r²SCAN single point with electric field gradients (8 atoms, 2,028 k-points): 31 s on 4 vCPUs (AMD EPYC).", "Our DFT code, r²SCAN single point (8 atoms, 980 k-points): 26 s on 4 vCPUs (AMD EPYC).", "Together these used 9.1 vCPU-minutes."]}}